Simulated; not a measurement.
{"formula": "Rb2CuAlP2", "space_group": "Ibam", "property": "band gap", "method": {"name": "HSE06, without phonons or spin–orbit coupling, but for the values that name the coupling", "program": "dft", "known_error": "In our tests on 80 compounds of Cu or Ag, HSE06 missed the measured gap by 0.35 eV on average, and was usually too narrow."}, "notes": ["Coordinates of k are in the reciprocal axes of the conventional cell."], "caution": "The crystal's structure or ground state is in some doubt; see the notes after the results.", "structure": {"cell": {"a": 5.798, "b": 16.17, "c": 5.895}, "sites": [["Rb", "8j", 0.2311, 0.1757, 0], ["Cu", "4a", 0, 0, 0.25], ["Al", "4b", 0.5, 0, 0.25], ["P", "8j", 0.2379, 0.4178, 0]], "relaxed_in": "r²SCAN+rVV10", "starting_structure": "a calculated one from the Alexandria database"}, "values": {"band_gap_eV": 1.6, "gap_type": "indirect", "valence_top_at": "zone-boundary point k = (0, 1, 0)", "conduction_bottom_at": "Γ", "least_direct_gap_eV": 1.64, "least_direct_gap_at": "Γ", "band_gap_with_spin_orbit_eV": 1.6}, "ground_state": {"method": "r²SCAN+rVV10", "program": "dft", "energy_above_hull_meV_per_atom": 58, "band_gap_eV": 0.98, "magnetic_order": "none"}, "notes_on_the_results": {"notes": ["Spin–orbit coupling doesn't change the gap in r²SCAN on this structure, and so is taken not to change HSE06's.", "The remaining notes are on the crystal's structure and ground state.", "The crystal's relaxation moved far from the starting structure."]}, "run_times": {"this_property": ["HSE06 single point with band energies (12 atoms, 64 k-points, bands at 4 k-points): 34 s on 16 vCPUs (Intel Xeon).", "r²SCAN single point, 2 runs (12 atoms): 12 s (32 k-points) and 15 s (147 k-points) on 4 vCPUs (Intel Xeon).", "r²SCAN single point with band energies, 2 runs (12 atoms, 32 k-points): 10 s (bands at 61 k-points) and 11 s (bands at 10 k-points) on 4 vCPUs.", "r²SCAN+SOC single point with band energies (12 atoms, 32 k-points, with a search for the band edges over many further k-points): 13 s on 16 vCPUs (Intel Xeon).", "Together these used 16 vCPU-minutes.", "Of these, the runs added for a study of the band edges with spin–orbit coupling (methods run: r²SCAN, r²SCAN+SOC) used 6.7 vCPU-minutes.", "A calculation may also rest on runs that weren't added for it."]}}